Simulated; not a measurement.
{"material": "amorphous Hf₃₃Al₃₀Y₂₄Ta₁₃ oxide", "nominal_atomic_percent": {"Al": 10.73, "Hf": 11.81, "O": 64.22, "Ta": 4.65, "Y": 8.59}, "how_its_cells_were_made": "The learned potential PET-MAD-S 1.6 cooled 6 melts of about 100 atoms (starting temperature 4300 to 4500 K) at 94 to 99 K/ps, with its pressure corrected to DFT's, to 45% of their starting temperature, and then to 300 K in a few ps. VASP, in r²SCAN+rVV10 without spin, then relaxed each glass's atoms and volume at 0 K. Springs kept the hot anions from pairing. So fast a quench leaves more disorder than a real glass has, and the composition may really crystallise or unmix.", "cell": "Number 3 of 6. One cell's values scatter about the glass's.", "atoms_in_the_cell": {"Al": 10, "Hf": 12, "O": 65, "Ta": 5, "Y": 9}, "structure": {"method": "A learned potential's quench, last relaxed in r²SCAN+rVV10 by our DFT code.", "cubic_cell_side_angstrom": 10.874, "positions_angstrom": {"Al": [[0.21, 7.58, 6.16], [0.62, 10.01, 7.09], [7.51, 1.52, 2.09], [8.64, 7.55, 3.93], [3.84, 0.08, 7.86], [8.03, 3.47, 0.16], [4.97, 2.92, 1.25], [3.92, 2.85, 8.94], [4.81, 0.41, 10.69], [4.7, 7.84, 7.19]], "Hf": [[8.05, 4.38, 3.46], [6.23, 5.59, 8.95], [1.92, 0.09, 10.23], [6.43, 9.07, 2.83], [0.65, 8.61, 3.21], [9.04, 6.58, 1.14], [3.07, 2.98, 5.07], [5.44, 1.14, 4.06], [7.05, 9.03, 9.88], [3.21, 9.69, 5.19], [10.44, 2.09, 1.13], [1.2, 1.9, 7.36]], "O": [[2.65, 4.73, 4.26], [3.67, 7.63, 5.34], [5.21, 9.97, 4.33], [10.16, 7.91, 4.69], [5.93, 8.25, 0.77], [0.41, 10.58, 3.56], [0.67, 3.02, 10.57], [10.7, 8.5, 7.66], [9.15, 1.08, 2.36], [6.19, 7.7, 6.13], [3.42, 0.06, 0.87], [1.58, 6.84, 3.76], [5.51, 3.73, 8.38], [2.66, 1.52, 8.84], [10.6, 3.02, 7.87], [9.6, 5.94, 2.99], [6.76, 0.98, 5.78], [8.01, 2.57, 7.63], [1.33, 8.91, 5.71], [2.85, 4.23, 9.48], [4.84, 5.91, 7.26], [9.62, 3.74, 4.62], [0.69, 2.5, 2.78], [1.18, 2.33, 5.37], [7.59, 5.77, 7.49], [3.37, 0.87, 4.64], [3.96, 10.23, 9.46], [4.65, 9.69, 6.86], [9.05, 3.76, 1.65], [4.96, 1.43, 7.85], [7.07, 2.56, 3.47], [5.39, 7.38, 3.19], [1.67, 9.05, 10.31], [3.18, 7.7, 8.03], [10.4, 5.7, 10.68], [6.43, 0.21, 2.45], [5.01, 2.74, 5.39], [2.62, 9.33, 3.27], [6.7, 2.6, 0.93], [7.89, 10.07, 8.31], [3.52, 6.84, 1.83], [7.74, 9.05, 4.43], [8.98, 2.07, 10.46], [4.24, 2.09, 2.64], [10.73, 7.92, 1.48], [4.98, 5.38, 4.57], [2.31, 10.81, 6.9], [7.21, 5.67, 1.91], [8.64, 7.92, 10.41], [7.79, 6.16, 4.63], [0.44, 0.18, 8.73], [2.85, 3.34, 7.03], [6.44, 10.75, 10.62], [10.45, 0.49, 6.47], [7.61, 4.91, 10.2], [1.73, 6.45, 9.66], [0.75, 0.5, 0.87], [0.4, 5.89, 6.61], [4.49, 2.19, 10.57], [5.83, 7.89, 8.76], [4.81, 4.56, 1.69], [8.16, 8.08, 2.29], [7.12, 4.02, 5.74], [4.92, 6.13, 10.43], [1.65, 4.88, 1.55]], "Ta": [[1.29, 4.77, 10.67], [6.27, 5.84, 5.83], [3.5, 6.53, 3.78], [5.4, 6.32, 1.42], [6.28, 2.53, 6.88]], "Y": [[6.92, 9.73, 6.3], [3.55, 7.97, 10.14], [0.55, 4.75, 3.45], [10.25, 1.37, 4.38], [9.29, 4.4, 6.79], [10.86, 7.83, 9.84], [2.5, 5.63, 7.7], [2.27, 0.66, 2.59], [9.2, 1.01, 8.55]]}}, "density": {"method": "The volume that VASP's r²SCAN+rVV10 gave after the learned potential's quench.", "known_error": "It was 4% from the measured density (root mean square) in 45 oxide glasses and dense films.", "g_per_cm3": 6.66}, "thermal_conductivity": {"method": "Calculated by the harmonic theory of Allen and Feldman, in r²SCAN+rVV10 without spin, by our plane-wave PAW DFT code. That relaxed the cell's atoms again at its volume, to 0.003 eV/Å, and found its force constants by perturbation theory, at 500 eV and Γ. They were interpolated to 4×4×4 wavevectors, with the long-ranged forces of the Born charges. A mode's diffusivity sums its couplings to the others by the heat flux, and we gave that sum's delta function a Gaussian's standard deviation of 1.2 meV, which is four spacings of the lower half of the modes. The modes have Bose–Einstein statistics, and the structure is frozen at every temperature. Anharmonicity, the long free paths of sound waves, any electrons' heat and a film's interfaces are left out.", "known_error": "It usually reads low, and it failed its check on films. For about 55 bulk oxide glasses at room temperature, it gave a median 0.8 of the measured value, and 0.65 to 1.1 for eight in ten. About a quarter of those were measured as diffusivities, which we multiplied by our own heat capacities. For 19 oxide and nitride films the median was 0.8 too, but that range was 0.5 to 1.6, and it predicted the changes between one laboratory's films no better than assuming none. In–Zn and In–Ga–Zn oxides read 0.45 to 0.75, and no oxide of Hf or Zr could be checked. Other temperatures are nearly unchecked, and the cold values can be much lower still, as Si₃N₄'s was at 100 K.", "cautions": ["Some of these results are doubtful; see the notes after them."], "at_300_k_w_per_m_k": 0.822, "along_x_y_and_z_at_300_k_w_per_m_k": [0.82, 0.801, 0.845], "by_temperature_w_per_m_k": {"100 K": 0.381, "150 K": 0.542, "200 K": 0.665, "250 K": 0.756, "300 K": 0.822, "400 K": 0.905, "500 K": 0.952, "600 K": 0.98}, "notes_on_the_results": {"cautions": ["In this cell, some interpolated modes away from Γ are imaginary, and are left out."]}}, "dielectric_response": {"method": "Perturbation theory in r²SCAN+rVV10 by our DFT code, on a shifted 2×2×2 mesh, with the ions' part from the harmonic modes at Γ. One soft mode can dominate that part in a cell.", "known_error": "These weren't themselves checked against measurements. In 356 oxide cells both constants were a median 2% above those of a method in VASP, whose static constant erred by about 25% against measured oxides. That one was 1.6 to 1.8 times too high for five of nine films with much La or Zr, and only 0.4 to 0.6 of the four highest measured constants, those of Nb₂O₅, SrTa₂O₆, LaLuO₃ and a bismuth borate.", "electronic_dielectric_constant": 3.84, "static_dielectric_constant": 16.6, "mean_born_charges_e": {"Al": 2.92, "Hf": 4.8, "O": -2.3, "Ta": 5.63, "Y": 3.85}}, "run_times": ["r²SCAN+rVV10 relaxation, perturbation theory with a field and Allen–Feldman sums in our DFT code (101 atoms): 744 s on 16 vCPUs (AMD EPYC)."]}